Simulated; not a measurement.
{"formula": "CeCuS2", "space_group": "P2_1/c", "property": "lattice thermal conductivity", "of": {"temperature_K": 600}, "method": {"name": "the phonons' Boltzmann equation with three-phonon, four-phonon and isotope scattering but none by spins, and wave-like tunnelling between branches, on forces from r²SCAN", "program": "The DFT code, phono3py 4.13 and FourPhonon 1.3, with our own scripts for the force constants", "known_error": "In our tests near 300 K, some in PBEsol, crystals that were too anharmonic for this method or had imaginary modes came out at 0.3 to 4 times the measured value."}, "notes": ["The forces are those of the ferromagnetic state that was calculated, at 0 K. Heat that the spins carry is left out, and so is their scattering of phonons. That scattering would lower the lattice's part, above all where the spins are disordered. In our test at 300 K, MnF₂, MnO and MnTe, and NiO and Fe₂O₃ with a U, came out at 0.7 to 1.4 times their measured conductivities, but Cr₂O₃ at 3.4 times.", "Wavevectors q are in the reciprocal axes of the conventional cell.", "The remaining notes are on the crystal's structure and ground state.", "A real form can lie above another if it is made at high pressure or temperature. DFT can also misrank two forms, as r²SCAN puts rutile above anatase, and hcp Co above bcc.", "r²SCAN leaves the 4f electron of trivalent Ce at the Fermi level, which can make an insulator a metal. A partly filled 4f shell has several states in r²SCAN, and a calculation can end in one that is up to 0.1 eV per atom above the lowest.", "Beside the open 4f shell of trivalent Ce, Eu or Yb, the gap in r²SCAN usually opens at the 4f levels, and was 4 to 8 times too narrow in our tests on five oxides.", "r²SCAN can choose the wrong magnetic order, or give one to a crystal that really has none."], "caution": "Some of these results are doubtful; see the notes after them.", "values": {"conductivity_W_per_m_K": null}, "structure": {"cell": {"a": 6.567, "b": 7.232, "c": 6.875, "beta": 98.09}, "sites": [["Ce", "4e", 0.1907, 0.0533, 0.3038], ["Cu", "4e", 0.4241, 0.66, 0.4493], ["S", "4e", 0.0897, 0.7257, 0.4981], ["S", "4e", 0.4151, 0.1171, 0.7229]], "relaxed_in": "r²SCAN", "starting_structure": "a measured one from the Crystallography Open Database"}, "ground_state": {"method": "r²SCAN", "program": "dft", "energy_above_hull_meV_per_atom": 8, "magnetic_order": "ferromagnetic", "kind_of_order_is_decided_in_this_method": false}, "notes_on_the_results": {"notes": ["The conductivity isn't settled, since at 600 K the calculated widths of its phonons are on average 17.2% of their frequencies, counting none as over 100%, and we trust this perturbation theory only up to 8%. Without four-phonon scattering, whose calculated rates are unsure once they are so high, the mean width would be 8.1%. The fitted force constants give no imaginary phonon.", "The solution itself came to 0.62 W/(m K), as a mean over directions. That and the figures below may be far off, and count as no values. In our tests, crystals that were too anharmonic mostly came out at 0.4 to 0.9 times their measured conductivities, but CuI at 4 times. The force constants were fitted to the forces in 86 randomly displaced supercells, with Born charges found by perturbation theory with PBEsol+U, on the crystal as relaxed in that, with a U of 4 eV on Ce.", "By direction, the solution came to 0.60 W/(m K) along a, 0.65 along b and 0.60 along c.", "The heat capacity is 2.02 MJ/(m³ K). In displacements as large as classical thermal motion's, the cubic forces are 29% of the harmonic ones. The strongest bonds set that figure, which says little of a loosely held atom. Over all the modes, most of which carry little heat, the phonons' widths are on average 17.2% of their frequencies, and would be 8.1% without four-phonon scattering. Four-phonon collisions make 35% of the scattering of those that carry the heat.", "Half of the heat is carried by phonons below 33 cm⁻¹, and nine tenths below 129, in a spectrum that reaches 305 and whose widest gap runs from 162 to 186. Half is carried by free paths of over 9.6 nm, in modes that hold 0.31% of the heat capacity. Half is carried by phonons that are faster than 2.5 km/s, and half by those that live longer than 3.7 ps. These medians follow whichever modes still carry the heat, so more scattering can raise them.", "By frequency, in steps of 25 cm⁻¹ from zero, the shares of the heat are 32, 38, 4, 10, 5, 3, 0, 0, 2 and 3%, with 3% above 250. By branch, counted from the lowest at each wavevector, the first 6 carry 31, 32, 10, 0, 0 and 1%, and the other 42 together 27%.", "These are the 8 modes with the largest shares of the heat on this mesh of 441 wavevectors, each with its number of equivalent wavevectors, its frequency, speed and lifetime, and their joint share: branch 1 at q = (1/9, 0, 0), ×2, 14 cm⁻¹, 2.5 km/s, 30 ps, 5.2%; branch 2 at q = (0, 1/7, 1/7), ×4, 27 cm⁻¹, 2.7 km/s, 12 ps, 5.2%; branch 1 at q = (0, 0, 1/7), ×2, 18 cm⁻¹, 2.6 km/s, 22 ps, 5.2%; branch 3 at q = (1/9, 0, 0), ×2, 25 cm⁻¹, 4.2 km/s, 8.5 ps, 4.1%; branch 2 at q = (0, 1/7, 0), ×2, 20 cm⁻¹, 3.0 km/s, 13 ps, 3.8%; branch 2 at q = (1/9, 0, 0), ×2, 17 cm⁻¹, 2.9 km/s, 16 ps, 3.6%; branch 1 at q = (1/9, 1/7, 0), ×4, 22 cm⁻¹, 2.5 km/s, 7.7 ps, 2.6%; branch 2 at q = (1/9, 1/7, −1/7), ×4, 29 cm⁻¹, 2.5 km/s, 7.3 ps, 2.5%. The modes nearest Γ also stand for the longer waves that the mesh misses, so their shares, and those of the lowest frequencies, depend on the mesh. The four-phonon rates are sampled at random, so the lifetime and share of a mode that is scattered mostly that way can be far off.", "It would be 48% higher without four-phonon scattering, the same with one isotope of each element, and the same by relaxation times, which treat every collision as resisting the flow. Tunnelling between modes gives 46% of it, or 0.28 W/(m K), which is left out of the shares of the heat above. Our own correction for the longest sound waves, which phono3py's mesh samples poorly, gives 10% of the conductivity. In grains of 100 nm, whose walls scatter every phonon, it is 0.56 W/(m K), or 90% as much. That includes 0.28 W/(m K) of tunnelling, which was calculated again with the walls' scattering added to the modes' widths. Of the heat in those grains, tunnelling aside, half is carried below 38 cm⁻¹ and nine tenths below 144, and the lowest three branches carry 67%. With tunnelling, the conductivity within such a grain is 0.53 W/(m K) along a, 0.61 along b and 0.55 along c. Tunnelling isn't calculated again for the mean values without four-phonon scattering and with one isotope of each element, but is held at 0.28 W/(m K).", "By the fitted force constants, the lowest optical mode at Γ is 52 cm⁻¹, with 92% of its kinetic energy on Cu; and the lowest mode of the waves that double the cell, at q = (1/2, 0, 0), is 49 cm⁻¹, with 58% of its kinetic energy on Cu and 35% on Ce. A mode can be low because its atoms are heavy, so these shares needn't show which atom is held most loosely.", "At 600 K its phonons are strongly damped. Heat then also shifts their frequencies, which is left out, and can change the value by a third or more.", "Its stability wasn't tested further by a spectrum from frozen waves.", "The remaining notes are on the crystal's structure and ground state.", "The crystal lies 8 meV per atom above another structure of this formula, one from Alexandria in space group Pnma.", "The magnetic order is undecided, since the lowest states are too close to rank with confidence.", "The gap depends on the order: in r²SCAN and on the same k-points, another state, with opposed spins and no net moment, has a gap that is 0.11 eV wider."]}, "run_times": {"this_property": ["Drawing of randomly displaced supercells: 2 s on 4 vCPUs (AMD EPYC).", "r²SCAN single point, 41 runs (spin-polarised): from 40 s (48 atoms, 6 k-points) to 5.5 min (80 atoms, 2×2×2 k-mesh) on 16 vCPUs, summing to 1.7 h.", "r²SCAN single point, 15 runs (spin-polarised): from 6 s (64 atoms, 6 k-points) to 11 s (80 atoms, 2×2×2 k-mesh) on one H100 GPU, summing to 2.0 min.", "r²SCAN single point, 34 runs (spin-polarised): from 2.6 min (48 atoms, 6 k-points) to 24 min (64 atoms, 4 k-points) on 4 vCPUs, summing to 4.4 h.", "PBEsol+U single point, 5 runs (16 atoms, spin-polarised): from 41 s (3×3×3 k-mesh, light settings) to 11 min (36 k-points) on 4 vCPUs (Intel Xeon), summing to 24 min.", "PBEsol+U search for the lowest filling of the orbitals, 2 runs (16 atoms, 8 k-points, spin-polarised, light settings): 64 s to 4.1 min each on 4 vCPUs (Intel Xeon 6975P-C).", "PBEsol+U relaxation (16 atoms, 36 k-points, spin-polarised, 7 steps): 10 min on 4 vCPUs (Intel Xeon 6975P-C).", "PBEsol+U single point with band energies (16 atoms, 126 k-points, bands at 88 k-points, spin-polarised): 60 s on 16 vCPUs (AMD EPYC).", "PBEsol+U single point with band energies (16 atoms, 126 k-points, bands at 5 k-points, spin-polarised): 11 s on one H100 GPU.", "PBEsol+U DFPT permittivity and Born charges with their ground state (16 atoms, 90 k-points, 384-point k-mesh for the field's response in a reduced basis, spin-polarised): 12 min on 32 vCPUs (AMD EPYC).", "phono3py and FourPhonon, phonon Boltzmann transport with three-phonon scattering and randomly sampled four-phonon processes, after a fit of force constants to given forces (16 atoms, 441 three-phonon q-points): 4.7 min on 16 vCPUs (AMD EPYC).", "Together these used 55 vCPU-hours and 2.1 min of an H100."]}}